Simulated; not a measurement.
{"formula": "C18H17N3O2", "space_group": "P-1", "property": "spin–orbit splittings at the band edges", "method": {"name": "r²SCAN with spin–orbit coupling", "program": "dft", "known_error": "In our tests on 11 semiconductors with no atom heavier than tellurium, r²SCAN's split-off energies were typically 5% under the measured ones (in Carrier and Wei, arXiv:cond-mat/0403409), while its gaps are usually too narrow, and its spin splittings have had only one test against measurement (Sakano et al., arXiv:1205.3005)."}, "notes": ["The bands, and so the gap, were made self-consistent with spin–orbit coupling, with no atom moved.", "The crystal has an inversion, which with time reversal keeps every level twofold, so no band's spins are split.", "Coordinates of k are in the reciprocal axes of the conventional cell.", "The remaining notes are on the crystal's structure and ground state.", "In a crystal of molecules, the gap in r²SCAN+rVV10 was typically 35 to 45% narrower than by G₀W₀ in our tests."], "values": {"r²SCAN_gap_without_the_coupling_eV": 2.28, "r²SCAN_gap_with_the_coupling_eV": 2.28, "valence_top_at": "near k = (0, 0.12, −0.54)", "conduction_bottom_at": "near k = (0.58, −0.37, 0.37)", "valence_spin_splitting_meV": 0, "valence_spin_splitting_coefficient_α_eV_Å": 0, "conduction_spin_splitting_meV": 0, "conduction_spin_splitting_coefficient_α_eV_Å": 0}, "structure": {"cell": {"a": 9.073, "b": 9.4, "c": 10.033, "alpha": 104.61, "beta": 94.28, "gamma": 112.78}, "sites": [["C", "2i", -0.0131, 0.35, 0.1862], ["C", "2i", 0.0714, 0.8996, 0.2466], ["C", "2i", 0.0659, 0.5158, 0.2894], ["C", "2i", 0.0908, 0.0518, 0.325], ["C", "2i", 0.1132, 0.6489, 0.2214], ["C", "2i", 0.142, 0.8143, 0.3039], ["C", "2i", 0.1758, 0.7712, 0.8179], ["C", "2i", 0.1803, 0.1171, 0.4615], ["C", "2i", 0.2228, 0.9335, 0.8961], ["C", "2i", 0.2417, 0.4571, 0.1485], ["C", "2i", 0.2358, 0.8853, 0.4401], ["C", "2i", 0.2829, 0.729, 0.7407], ["C", "2i", 0.2547, 0.0365, 0.5201], ["C", "2i", 0.3039, 0.5154, 0.027], ["C", "2i", 0.3551, 0.3991, 0.2156], ["C", "2i", 0.3728, 0.0507, 0.8951], ["C", "2i", 0.4338, 0.8477, 0.7408], ["C", "2i", 0.4786, 1.0087, 0.8171], ["H", "2i", 0.0005, 0.8447, 0.1403], ["H", "2i", 0.0358, 0.1188, 0.2833], ["H", "2i", 0.0453, 0.5413, 0.3961], ["H", "2i", 0.0595, 0.6128, 0.111], ["H", "2i", 0.1394, 0.9658, 0.9556], ["H", "2i", 0.2481, 0.6037, 0.6806], ["H", "2i", 0.2291, 0.565, 0.9819], ["H", "2i", 0.2934, 0.8203, 0.4824], ["H", "2i", 0.3036, 0.4148, 0.9439], ["H", "2i", 0.3248, 0.0918, 0.6261], ["H", "2i", 0.3157, 0.3727, 0.3102], ["H", "2i", 0.3502, 0.2885, 0.1431], ["H", "2i", 0.4082, 0.1756, 0.9558], ["H", "2i", 0.4283, 0.6086, 0.0635], ["H", "2i", 0.4045, 0.8987, 0.1838], ["H", "2i", 0.48, 0.492, 0.2434], ["H", "2i", 0.5163, 0.8148, 0.6803], ["O", "2i", 0.137, 0.3479, 0.4895], ["O", "2i", 0.2547, 0.3211, 0.6715], ["N", "2i", 0.0798, 0.3214, 0.1028], ["N", "2i", 0.192, 0.2721, 0.5464], ["N", "2i", 0.2306, 0.5883, 0.2626]], "relaxed_in": "r²SCAN+rVV10", "starting_structure": "a measured one from the Crystallography Open Database"}, "ground_state": {"method": "r²SCAN+rVV10", "program": "dft", "energy_above_hull_meV_per_atom": 288, "magnetic_order": "none"}, "notes_on_the_results": {"notes": ["Without the coupling, neither edge is a threefold level that lies clear of the other bands, so no split-off energy is given.", "The remaining notes are on the crystal's structure and ground state.", "Its volume ends 7% smaller than in the measured structure from which it began. The calculation leaves out thermal and zero-point expansion."]}, "run_times": {"this_property": ["r²SCAN single point, 2 runs (80 atoms): 21 s (18 k-points) and 54 s (60 k-points) on 16 vCPUs (Intel Xeon).", "r²SCAN single point with band energies, 2 runs (80 atoms, 18 k-points): 38 s (bands at 70 k-points) and 77 s (bands at 46 k-points) on 16 vCPUs (Intel Xeon).", "r²SCAN+SOC single point with band energies (80 atoms, 18 k-points, with a search for the band edges over many further k-points): 52 s on 16 vCPUs (Intel Xeon).", "Together these used 65 vCPU-minutes."]}}